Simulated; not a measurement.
{"step": "H in the O vacancy + H on a nearby anion → the vacancy + H₂, in a cell of charge +2", "site": "a vacancy of O", "place": "0.2 Å into the amorphous InGaZnO₄ from interface 1, amorphous InGaZnO₄ under amorphous Al₂O₃", "stack": "amorphous Al₂O₃ on amorphous InGaZnO₄", "series": ["the reactions of one O vacancy (at O216, a vacancy of O) in a stack of amorphous Al₂O₃ on amorphous InGaZnO₄, by the reagent", "the step H in the O vacancy + H on a nearby anion → the vacancy + H₂, in a cell of charge +2, at the O vacancy of amorphous InGaZnO₄ in a stack of amorphous Al₂O₃ on amorphous InGaZnO₄, by its depth at interface 1, amorphous InGaZnO₄ under amorphous Al₂O₃", "H in the O vacancy + H on a nearby anion → the vacancy + H₂, in a cell of charge +2, at the vacancy that O216 leaves in a stack of amorphous Al₂O₃ on amorphous InGa₃Zn₂O₈, and in stacks made from the same glass, by the channel's share of In among In and Ga"], "model": "The clean cell has 270 atoms and is 11.0 × 11.0 Å in the plane. It repeats 14 Å of amorphous InGaZnO₄ and 11 Å of amorphous Al₂O₃, with no vacuum. The periodic stack has 14 Å of amorphous InGaZnO₄ and 11 Å of amorphous Al₂O₃, with two abrupt interfaces and no hydrogen. Both glasses were melted and quenched together, with walls to keep their cations from mixing, on the learned potential NEP89, and then annealed on the learned potential PET-MAD, while a restraint kept the layers from polarising along the normal. This one was chosen from 8 that r²SCAN relaxed, by their energies, gaps, built-in fields and odd coordinations. r²SCAN aged it by keeping whichever of 630 local disturbances lowered it, and relaxed its atoms and its period at a fixed area. The disorder of so small a cell leaves a built-in field of about 0.4 V/nm in the amorphous InGaZnO₄, in r²SCAN. It is one model of many possible local structures.", "method": "Plane-wave PAW DFT in our DFT code, with waves that fade out about a cutoff of 510 eV and end at 561, the one k-point (¼, ¼, ¼) and 0.01 eV of Gaussian smearing. A model of springs sketched routes for this step, with its possible partners and the sides from which they meet. A learned potential followed those, and proposed 4 routes. The meta-GGA r²SCAN took a single point at each one's top, and relaxed the ends of each, with all atoms free in a fixed lattice. It ran a climbing-image nudged elastic band of five inner images on 2 of them, and the one with about the lowest top is given, with a preference for the named bonds and for low ends. The screened hybrid HSE06 then relaxed that route's ends and band again. The values in the double range-separated hybrid HISS are single points on HSE06's structures. A charge's periodic images are removed by this study's own solution of Komsa and Pasquarello's model for layered dielectrics. A band edge is the bulk's in the same functional, lined up by the potential in its layer. Every functional's start, top and end were solved with a search for lower electronic states. This is one step at one site of one model, and another mechanism can be lower. The energies have no vibrations, tunnelling or temperature.", "known_errors": "Against 10 measured activation energies of H₂'s reaction with dangling bonds and of the H's loss, with zero-point terms, HSE06 was 0.35 eV off on average (16% of their size). That missed our marks, but beat predicting no change between like cases. The others' mean misses were: HISS 0.36 eV (17%), r²SCAN 0.39 eV (18%). At the Si and Ge of a channel, its barriers counted from H₂ in the gas were on average 0.33 eV too low (21%), and its energies to free an H atom 0.48 eV too high (18%). Some of the measured barriers count from H₂ dissolved in the oxide, which could move that first error by 0.1 eV (6%) either way. Those are all in Si, SiGe, SiC or SiO₂, and no other material's, passivant's or step's energy was checked. In 162 cases drawn at random, a wider search from another seed found a top over 0.1 eV lower in r²SCAN for 11, by up to 1.05 eV (65% of its barrier). In 124 cases, VASP's r²SCAN barrier on the same structures differed by 0.01 eV on average (0.9%).", "notes": ["The two paths differ in whether Zn47–H271 changes, so some of the functionals' spread may come from that."], "conventions": "The reaction energy is the end's less the start's. Each is this route's own local minimum, with the reactants or the products side by side, and their lowest form can lie well under it. Atoms keep their numbers in the clean stack, but for added ones and the site's own H, which follow those, and z runs across the layers. Each near atom is given in one periodic image, so a bond may cross the cell's edge. An IAO charge is an atom's charge in our DFT code's intrinsic atomic orbitals. This thin cell's gap is wider than the bulk's, so it can hold a carrier on atoms that it would leave in a thick layer.", "bonds_in_HSE06": {"broken": ["Ga11–H271", "In31–O218", "Zn44–O264", "O112–H272"], "formed": ["Ga11–O264", "In31–O112", "Zn44–O104", "H271–H272"]}, "barrier_eV": {"HSE06": 1.58, "HISS": 1.69, "r²SCAN": 1.46}, "reverse_barrier_eV": {"HSE06": 0.73, "HISS": 0.85, "r²SCAN": 0.67}, "reaction_energy_eV": {"HSE06": 0.85, "HISS": 0.84, "r²SCAN": 0.78}, "agreement_of_the_functionals": {"spread_of_the_barrier": "0.23 eV, or 15% of HSE06's barrier", "all_give_the_reaction_energy_one_sign": true}, "paths": {"HSE06": {"distance_along_it_angstrom": [0.0, 0.51, 1.11, 1.64, 2.64, 2.98, 3.71], "uncorrected_energy_eV": [0.0, 0.11, 0.6, 1.52, 0.98, 0.9, 0.84], "lengths_angstrom": {"Ga11–O264": [3.01, 2.95, 2.81, 2.6, 1.99, 1.95, 1.94], "Ga11–H271": [1.61, 1.6, 1.62, 1.89, 2.38, 2.41, 2.46], "In31–O112": [2.76, 2.59, 2.46, 2.29, 2.17, 2.17, 2.16], "In31–O218": [2.39, 2.58, 2.81, 2.91, 2.97, 2.99, 3.02], "Zn44–O104": [2.74, 2.68, 2.58, 2.54, 2.14, 2.12, 2.12], "Zn44–O264": [2.06, 2.11, 2.21, 2.24, 2.8, 2.9, 2.96], "Zn47–H271": [1.95, 2.11, 2.4, 2.48, 2.35, 2.3, 2.23], "O112–H272": [0.97, 0.97, 1.0, 1.5, 2.1, 2.3, 2.72], "Al179–H271": [2.78, 2.74, 2.69, 2.66, 2.8, 2.9, 3.03], "H271–H272": [2.32, 1.97, 1.44, 0.88, 0.76, 0.75, 0.75]}}, "r²SCAN": {"distance_along_it_angstrom": [0.0, 0.54, 1.18, 1.74, 2.43, 3.02, 3.65], "uncorrected_energy_eV": [0.0, 0.1, 0.58, 1.42, 1.0, 0.82, 0.77], "lengths_angstrom": {"Ga11–O264": [3.0, 2.92, 2.75, 2.51, 2.05, 1.96, 1.94], "Ga11–H271": [1.61, 1.61, 1.63, 1.9, 2.31, 2.41, 2.45], "In31–O112": [2.68, 2.59, 2.48, 2.32, 2.2, 2.18, 2.17], "In31–O218": [2.41, 2.51, 2.7, 2.81, 2.87, 2.91, 2.93], "Zn44–O104": [2.66, 2.45, 2.31, 2.26, 2.14, 2.11, 2.11], "Zn44–O264": [2.07, 2.2, 2.4, 2.43, 2.68, 2.92, 2.97], "Zn47–H271": [1.89, 2.02, 2.36, 2.47, 2.35, 2.26, 2.21], "O112–H272": [0.97, 0.97, 1.0, 1.46, 2.01, 2.34, 2.71], "Al179–H271": [2.79, 2.72, 2.66, 2.61, 2.74, 2.88, 3.01], "H271–H272": [2.4, 2.06, 1.5, 0.9, 0.76, 0.76, 0.75]}}}, "hydrogen's_vibrations_in_r²SCAN": {"moving_atoms_with_all_others_held": ["H271", "H272"], "harmonic_modes_per_cm": {"start": [615, 653, 699, 949, 1807, 3558], "top": ["403i", 487, 955, 1259, 1323, 2098], "end": [190, 265, 396, 568, 720, 4213]}, "zero_point_energy_to_add_eV": {"barrier": {"H": -0.134, "D": -0.095}, "reverse_barrier": {"H": -0.014, "D": -0.01}, "reaction_energy": {"H": -0.119, "D": -0.084}}}, "rates": {"about": "Estimates as (kT/h) exp(−barrier/kT), with any zero-point term above, and with no entropy or tunnelling. They are for atoms that already lie as at that end, so the supply of a reactant isn't in them. A barrier under 0.15 eV has none, nor has a path with no top between its ends, or an end that is held or that lies over a dip. The isotope ratio is from the harmonic partition functions of the modes above. An error of 0.1 eV is a factor of 18 at 125 °C, and of 6 at 400 °C.", "forward at 125 °C": {"log10_per_second": {"HSE06": -5.4, "HISS": -6.8, "r²SCAN": -3.9}, "spread_in_decades": 2.9, "rate_over_that_with_D_for_every_moving_H": 3.5}, "forward at 400 °C": {"log10_per_second": {"HSE06": 2.3, "HISS": 1.5, "r²SCAN": 3.2}, "spread_in_decades": 1.7, "rate_over_that_with_D_for_every_moving_H": 2.3}, "reverse at 125 °C": {"log10_per_second": {"HSE06": 3.9, "HISS": 2.3, "r²SCAN": 4.6}, "spread_in_decades": 2.3, "rate_over_that_with_D_for_every_moving_H": 2.1}, "reverse at 400 °C": {"log10_per_second": {"HSE06": 7.8, "HISS": 6.9, "r²SCAN": 8.2}, "spread_in_decades": 1.3, "rate_over_that_with_D_for_every_moving_H": 2.0}}, "electrons_in_HSE06": {"gap of amorphous InGaZnO₄, eV": 2.62, "start": {"iao_charges": {"H271": -0.27, "H272": 0.39, "Ga11": 0.95, "Al179": 1.33, "Zn47": 1.54, "O112": -0.86}}, "top": {"iao_charges": {"H271": -0.14, "H272": 0.21, "Ga11": 1.09, "Al179": 1.31, "Zn47": 1.54, "O112": -0.96}}, "end": {"iao_charges": {"H271": -0.01, "H272": 0.06, "Ga11": 1.12, "Al179": 1.29, "Zn47": 1.54, "O112": -1.03}}}, "ends_in_HSE06": {"start": [{"atom": "H271", "bonds_angstrom": {"Ga11": 1.608}}, {"atom": "H272", "bonds_angstrom": {"O112": 0.968}}, {"atom": "Ga11", "bonds_angstrom": {"H271": 1.608, "O193": 1.807, "O106": 1.864, "O101": 1.876}, "bond_angles_degrees": [100.2, 101.2, 105.5, 113.5, 116.9, 117.4]}, {"atom": "Al179", "bonds_angstrom": {"O134": 1.725, "O106": 1.768, "O62": 1.785, "O112": 1.813}, "bond_angles_degrees": [97.4, 99.2, 99.2, 104.3, 124.4, 135.9]}, {"atom": "Zn47", "bonds_angstrom": {"O246": 1.865, "O226": 2.0, "O266": 2.065, "O268": 2.25}, "bond_angles_degrees": [73.8, 85.4, 104.0, 105.2, 122.4, 131.6]}, {"atom": "O112", "bonds_angstrom": {"H272": 0.968, "Al179": 1.813, "Zn59": 2.064}, "bond_angles_degrees": [90.2, 106.3, 117.6]}], "end": [{"atom": "H271", "bonds_angstrom": {"H272": 0.754}}, {"atom": "H272", "bonds_angstrom": {"H271": 0.754}}, {"atom": "Ga11", "bonds_angstrom": {"O193": 1.78, "O106": 1.821, "O101": 1.891, "O264": 1.939}, "bond_angles_degrees": [85.2, 98.5, 103.7, 111.9, 124.5, 126.2]}, {"atom": "Al179", "bonds_angstrom": {"O112": 1.735, "O134": 1.746, "O106": 1.801, "O62": 1.804}, "bond_angles_degrees": [95.2, 100.2, 101.3, 106.3, 116.6, 137.8]}, {"atom": "Zn47", "bonds_angstrom": {"O246": 1.847, "O226": 1.978, "O268": 2.067, "O266": 2.104}, "bond_angles_degrees": [78.6, 88.1, 105.4, 112.5, 119.0, 134.9]}, {"atom": "O112", "bonds_angstrom": {"Al179": 1.735, "Zn59": 1.945, "In31": 2.158}, "bond_angles_degrees": [100.6, 114.7, 140.5]}]}, "near_atoms_in_HSE06_angstrom": {"start": {"H272": [0.51, 0.44, -0.6], "H271": [-1.09, -0.2, 0.96], "O112": [1.41, 0.68, -0.37], "Al179": [1.63, 0.22, 1.38], "Ga11": [-0.61, -1.74, 0.99], "O266": [-1.02, 1.96, -0.68], "O106": [1.22, -1.49, 1.26], "Zn59": [1.0, 2.66, -0.79], "Zn47": [-2.36, 1.26, 0.73], "O62": [1.0, 1.63, 2.28], "O193": [-1.11, -2.69, -0.45], "O85": [-1.94, -0.43, -2.34], "In31": [3.14, -1.27, -1.26], "Ga6": [-1.78, 1.43, -2.41], "O246": [-3.68, 0.39, -0.24], "O101": [-1.14, -2.39, 2.67], "Al192": [-0.58, 1.86, 3.17], "O134": [3.15, 0.04, 2.16], "O226": [-2.26, 1.8, 2.66], "O215": [-0.62, 0.2, 3.98], "Al164": [-1.84, -1.12, 3.76], "O130": [4.26, 0.09, -0.37], "Ga3": [-2.18, 3.65, -0.74], "O103": [-3.21, 2.59, -1.95], "O240": [-3.33, -0.45, 3.17], "O268": [-3.08, 3.39, 0.83], "O264": [-0.18, -4.68, 1.39], "Zn44": [-1.4, -4.56, -0.26], "Al178": [-0.26, -3.91, 2.98], "Al149": [4.75, 0.18, 1.37], "Al180": [-2.74, 3.63, 2.67], "O104": [-0.76, -4.5, -2.93], "O218": [4.4, -2.56, -2.83]}, "top, those over 0.1 Å from the start": {"H272": [0.0, 0.0, 0.0], "H271": [-0.75, -0.29, 0.37], "O112": [1.38, 0.5, -0.3], "Ga11": [-0.41, -2.05, 0.96], "O106": [1.28, -1.54, 1.37], "Zn59": [1.02, 2.42, -0.74], "Zn47": [-2.51, 1.42, 0.73], "In31": [2.84, -1.06, -1.12], "Zn44": [-1.44, -4.58, -0.44], "O218": [4.44, -2.65, -2.95]}, "end, those over 0.1 Å from the start": {"H272": [-0.92, -0.17, 0.47], "H271": [-1.36, -0.43, 1.03], "O112": [1.58, 0.57, -0.3], "Ga11": [-0.26, -2.63, 1.07], "O106": [1.23, -1.61, 1.32], "Zn59": [1.05, 2.4, -0.68], "Zn47": [-2.52, 1.44, 0.72], "In31": [2.82, -1.01, -1.1], "O101": [-1.03, -2.43, 2.78], "O130": [4.49, -0.13, -0.46], "O264": [0.03, -4.47, 1.59], "Zn44": [-1.63, -4.56, -0.86], "Al178": [-0.14, -3.88, 3.32], "O104": [-0.88, -4.48, -2.84], "O218": [4.45, -2.68, -3.02]}}, "other_routes_in_r²SCAN": ["Its top lies 0.02 eV under the given one's."], "run_times": ["r²SCAN relaxation in our DFT code (270 atoms): 71 s on 16 vCPUs (AMD EPYC).", "r²SCAN single point with a search for lower states in our DFT code, 4 runs (270 to 271 atoms): 133 to 202 s each on 16 vCPUs (AMD EPYC, Intel Xeon).", "sketches of the reaction's routes from a model of springs: 3 s on 2 vCPUs (AMD EPYC).", "searches for saddles and their ends with a learned potential, and not DFT (271 atoms): 59 s on one shared H100.", "r²SCAN single point in our DFT code, 4 runs (271 atoms): 31 to 40 s each on 16 vCPUs (AMD EPYC).", "r²SCAN relaxation of a reaction's end in our DFT code, 8 runs (271 atoms): 69 to 143 s each on 16 vCPUs (AMD EPYC).", "r²SCAN elastic band in our DFT code, 2 runs (271 atoms): 769 to 962 s each on 16 vCPUs (AMD EPYC).", "HSE06 relaxation in our DFT code (270 atoms): 19 s on one H200.", "HSE06 single point with a search for lower states in our DFT code, 4 runs (270 to 271 atoms): 35 to 37 s each on one H200.", "HSE06 relaxation of a reaction's end in our DFT code (271 atoms): 16 s on one H200.", "HSE06 relaxation of a reaction's end in our DFT code (271 atoms): 20 s on one H100.", "HSE06 elastic band in our DFT code (271 atoms): 135 s on one H100.", "HISS single point with a search for lower states in our DFT code, 3 runs (271 atoms): 51 to 58 s each on one H200.", "HISS single point with a search for lower states in our DFT code (270 atoms): 63 s on one H100.", "r²SCAN displacements of hydrogen in our DFT code, 3 runs (271 atoms): 256 to 380 s each on 16 vCPUs (AMD EPYC)."]}